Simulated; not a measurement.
{"formula": "Cu2CdSiSe2S2", "space_group": "C2", "property": "lattice thermal conductivity", "of": {"temperature_K": 600}, "method": {"name": "the phonons' Boltzmann equation with three-phonon, four-phonon and isotope scattering, and wave-like tunnelling between branches, on forces from r²SCAN", "program": "The DFT code, phono3py 4.13 and FourPhonon 1.3, with our own scripts for the force constants", "known_error": "In our tests near 300 K, some in PBEsol, crystals that were too anharmonic for this method or had imaginary modes came out at 0.3 to 4 times the measured value."}, "notes": ["Se and S are ordered here on sites with like surroundings, over which a real sample may mix them at random. The conductivity is the ordered model's. Scattering by disorder is left out, so the disordered alloy's may be several times lower, above all where it mixes unlike masses.", "Wavevectors q are in the reciprocal axes of the conventional cell.", "The remaining notes are on the crystal's structure and ground state.", "r²SCAN puts Cu's and Ag's filled d levels too high, so such a compound's gap is typically 0.6 to 1.1 eV too narrow, and can close."], "caution": "Some of these results are doubtful; see the notes after them.", "structure": {"cell": {"a": 11.878, "b": 5.59, "c": 5.598, "beta": 117.18}, "sites": [["Cu", "4c", 0.2504, 0, 0.2791], ["Cd", "2a", 0, 0.4972, 0], ["Si", "2b", 0, 0.018, 0.5], ["Se", "4c", 0.1342, 0.7866, 0.8546], ["S", "4c", 0.1269, 0.2277, 0.4059]], "relaxed_in": "r²SCAN", "starting_structure": "a calculated one from the Open Quantum Materials Database"}, "values": {"conductivity_W_per_m_K": null}, "ground_state": {"method": "r²SCAN", "program": "dft", "energy_above_hull_meV_per_atom": 12, "magnetic_order": "none"}, "notes_on_the_results": {"notes": ["The conductivity isn't settled, since at 600 K the calculated widths of its phonons are on average 8.3% of their frequencies, and we trust this perturbation theory only up to 8%. Without four-phonon scattering, whose calculated rates are unsure once they are so high, the mean width would be 5.4%. The fitted force constants give no imaginary phonon.", "The solution itself came to 1.51 W/(m K), as a mean over directions. That and the figures below may be far off, and count as no values. In our tests, crystals that were too anharmonic mostly came out at 0.4 to 0.9 times their measured conductivities, but CuI at 4 times. The force constants were fitted to the forces in 178 randomly displaced supercells, with Born charges found by perturbation theory with r²SCAN.", "By direction, the solution came to 1.42 W/(m K) along a, 1.53 along b and 1.65 along c, and its principal values are 1.36, 1.53 and 1.65. The lowest lies 1° from the normal to b and c.", "The heat capacity is 1.95 MJ/(m³ K). In displacements as large as classical thermal motion's, the cubic forces are 30% of the harmonic ones. The strongest bonds set that figure, which says little of a loosely held atom. Over all the modes, most of which carry little heat, the phonons' widths are on average 8.3% of their frequencies, and would be 5.4% without four-phonon scattering. Four-phonon collisions make 25% of the scattering of those that carry the heat.", "Half of the heat is carried by phonons below 28 cm⁻¹, and nine tenths below 56, in a spectrum that reaches 505 and whose widest gap runs from 307 to 400. Half is carried by free paths of over 53 nm, in modes that hold 0.24% of the heat capacity. Half is carried by phonons that are faster than 2.3 km/s, and half by those that live longer than 21 ps. These medians follow whichever modes still carry the heat, so more scattering can raise them.", "By frequency, 28% of the heat is carried below 20 cm⁻¹, and from there, in steps of 10 cm⁻¹, the shares are 30, 16, 12, 4, 3 and 1%, with 4% above 80. By branch, counted from the lowest at each wavevector, the first 6 carry 36, 36, 20, 2, 2 and 2%, and the other 18 together 4%.", "These are the 8 modes with the largest shares of the heat on this mesh of 1,210 wavevectors, each with its number of equivalent wavevectors, its frequency, speed and lifetime, and their joint share: branch 3 at q = (0, 1/11, 0), ×2, 25 cm⁻¹, 4.5 km/s, 36 ps, 3.8%; branch 1 at q = (0, 0, 1/11), ×2, 13 cm⁻¹, 2.5 km/s, 98 ps, 3.5%; branch 2 at q = (0, 1/11, 0), ×2, 15 cm⁻¹, 2.6 km/s, 94 ps, 3.3%; branch 3 at q = (1/5, 0, 0), ×2, 27 cm⁻¹, 4.1 km/s, 33 ps, 3.2%; branch 2 at q = (0, 1/11, 1/11), ×4, 20 cm⁻¹, 2.8 km/s, 42 ps, 3.1%; branch 2 at q = (1/5, 1/11, −1/11), ×4, 20 cm⁻¹, 2.6 km/s, 45 ps, 2.8%; branch 1 at q = (1/5, 0, −1/11), ×2, 13 cm⁻¹, 2.3 km/s, 85 ps, 2.6%; branch 3 at q = (0, 0, 1/11), ×2, 29 cm⁻¹, 4.6 km/s, 22 ps, 2.6%. The modes nearest Γ also stand for the longer waves that the mesh misses, so their shares, and those of the lowest frequencies, depend on the mesh. The four-phonon rates are sampled at random, so the lifetime and share of a mode that is scattered mostly that way can be far off.", "It would be 34% higher without four-phonon scattering, the same with one isotope of each element, and the same by relaxation times, which treat every collision as resisting the flow. Tunnelling between modes gives 11% of it, or 0.16 W/(m K), which is left out of the shares of the heat above. Our own correction for the longest sound waves, which phono3py's mesh samples poorly, gives 18% of the conductivity. In grains of 100 nm, whose walls scatter every phonon, it is 0.97 W/(m K), or 64% as much. Of the heat in those grains, tunnelling aside, half is carried below 35 cm⁻¹ and nine tenths below 67, and the lowest three branches carry 85%. With the bulk crystal's tunnelling, the conductivity within such a grain is 0.90 W/(m K) along a, 1.00 along b and 1.05 along c. Tunnelling isn't calculated again for the mean values without four-phonon scattering, with one isotope of each element and in grains, but is held at 0.16 W/(m K).", "By the fitted force constants, the lowest optical mode at Γ is 54 cm⁻¹, with 41% of its kinetic energy on Cd, 32% on Cu and 19% on Se; and the lowest mode of the waves that double the cell, at q = (1, 0, 1/2), is 45 cm⁻¹, with 63% of its kinetic energy on Cd and 20% on Se.", "At 600 K its phonons are strongly damped. Heat then also shifts their frequencies, which is left out, and can change the value by a third or more.", "A separate calculation of its harmonic spectrum, by frozen waves, found no imaginary mode at its own wavevectors."]}, "run_times": {"this_property": ["Drawing of randomly displaced supercells: 1 s on 4 vCPUs (Intel Xeon).", "r²SCAN single point, 58 runs: from 10 s (40 atoms, 9 k-points) to 30 s (40 atoms, 24 k-points) on 16 vCPUs (AMD EPYC), summing to 16 min.", "r²SCAN single point, 124 runs: from 18 s (24 atoms, 12 k-points) to 55 s (32 atoms, 12 k-points) on 4 vCPUs (AMD EPYC), summing to 64 min.", "r²SCAN DFPT permittivity and Born charges with their ground state (8 atoms, 128 k-points, 726-point k-mesh for the density and further k-points of its own for the field's response): 2.1 min on 16 vCPUs (AMD EPYC).", "phono3py and FourPhonon, phonon Boltzmann transport with three-phonon scattering and randomly sampled four-phonon processes, after a fit of force constants to given forces (8 atoms, 1,210 three-phonon q-points): 6.2 min on 16 vCPUs (AMD EPYC).", "Together these used 11 vCPU-hours."]}}